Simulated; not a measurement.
{"material": "amorphous Ge₄₀Se₆₀", "family": "selector and phase-change alloys", "design": {"base": "Se", "second": "Ge", "second_percent": 40, "third": null, "third_percent": 0, "fourth": null, "fourth_percent": 0}, "nominal_atomic_percent": {"Ge": 40.0, "Se": 60.0}, "method": "One cell of this glass, which learned potentials quenched from the melt and DFT then relaxed. One cell's values scatter about the glass's. The melts were cooled under a load, which was chosen to bring six trial glasses near their measured densities. So fast a quench leaves more disorder than a real glass has, and the composition may really crystallise or unmix. VASP then calculated the cells in r²SCAN+rVV10 at one k-point, without spin. A cell counts as relaxed if no force is over 0.15 eV/Å. A learned potential proposes how the ions follow a strain or a field, and directions in which it slides are pinned. That can leave one cell's modulus a fifth too high. The moduli are Voigt's averages, an upper bound. Neighbours are counted within 0.4 Å of the sum of their covalent radii but not across four-membered rings, and their means are over the atoms. The mean bond length averages each kind of bond's median. The formation energy is from the elements' crystals and molecules, whose runs had their own cutoff and k-meshes, with no correction. The electrons' responses are plain r²SCAN's. The spectrum is of independent electrons on a finer mesh, with the empty bands raised by HSE06's shift. Tauc's line is fitted where α is 100,000 to 400,000 per cm. The index is at 1550 nm, from that spectrum alone. The index leaves out the defects' absorption, below the Tauc gap or under 0.25 eV in r²SCAN. A nearly gapless cell's index can be a fifth from the others'.", "check_against_measurements": {"summary": "Against measurements on chalcogenide films and glasses, this method's mean error, and its root-mean-square error in a change, were: density 3% low and 4% (32 cases, and 1 with no value); Young's modulus 14% low and 20% (32 cases); index 7% high and 11% (18 cases); dielectric constant κ 4% high and 24% (8 cases, and 2 with no value); Tauc gap 22% low and 29% (27 cases). Over amorphous materials of all sorts, they were 1% high and 2% for 50 bond lengths, and 1% high and 13% for 53 coordination numbers. Between like materials the Tauc gap did no better than predicting no change. There were too few cases to judge dielectric constant κ. No formation energy or thermal conductivity was compared.", "properties": {"density": {"bar": "met", "least_change_taken_as_resolved": "10%"}, "Young's modulus": {"bar": "missed, with an error in a change of 20%, against a bar of 13% and 44% for predicting no change", "least_change_taken_as_resolved": "22%"}, "refractive index": {"bar": "missed, with an error in a change of 11%, against a bar of 3.5% and 22% for predicting no change", "least_change_taken_as_resolved": "13%"}, "mean bond length": {"bar": "missed, with an error in a change of 2.7% among films, against a bar of 2% and 22% for predicting no change", "least_change_taken_as_resolved": "4%"}, "mean coordination number": {"bar": "missed, with an error in a change of 13% (15% among films), against a bar of 10% and 69% for predicting no change", "least_change_taken_as_resolved": "17%"}}, "failed": {"Tauc gap, between like materials": "an error in a change of 29%, against a bar of 9% and 24% for predicting no change"}}, "atoms_in_the_cell": {"Ge": 40, "Se": 60}, "density_g_per_cm3": 4.52, "youngs_modulus_gpa": 20.519, "mean_coordination": 2.76, "mean_bond_length_angstrom": 2.407, "formation_energy_ev_per_atom": -0.178, "bulk_modulus_gpa": 16.525, "shear_modulus_gpa": 7.935, "failures": [], "structure_from_the_learned_potential": {"cubic_cell_side_angstrom": 14.08, "positions_angstrom": {"Ge": [[12.033, 8.454, 1.814], [8.548, 8.401, 2.377], [1.978, 3.574, 11.418], [10.398, 0.639, 0.646], [0.014, 4.648, 8.648], [8.948, 7.556, 7.78], [6.708, 0.246, 10.911], [0.456, 9.007, 7.534], [7.013, 10.14, 5.22], [10.026, 13.748, 6.147], [8.741, 13.627, 12.296], [1.065, 7.469, 10.836], [7.418, 11.723, 1.388], [2.9, 2.503, 9.207], [6.704, 10.918, 11.923], [9.146, 1.601, 3.958], [0.82, 12.292, 12.299], [12.767, 5.078, 12.132], [11.742, 6.934, 5.447], [6.251, 13.153, 3.313], [7.178, 7.329, 10.231], [12.028, 11.169, 13.574], [1.986, 5.528, 13.948], [2.943, 12.579, 3.294], [5.911, 2.869, 5.085], [3.299, 13.823, 11.167], [10.094, 4.618, 0.664], [13.852, 13.615, 1.865], [11.093, 6.196, 2.35], [3.298, 9.533, 5.315], [9.11, 2.514, 7.276], [6.745, 2.04, 9.179], [11.695, 9.595, 4.833], [3.695, 4.386, 2.737], [2.542, 1.637, 1.794], [4.185, 6.921, 12.262], [12.331, 12.012, 7.608], [11.831, 0.625, 9.209], [7.118, 6.274, 13.841], [1.741, 5.744, 5.059]], "Se": [[13.892, 13.527, 8.383], [3.506, 0.186, 8.865], [6.751, 6.699, 7.994], [11.378, 1.869, 6.964], [5.025, 7.034, 0.481], [0.396, 11.677, 0.545], [8.026, 0.184, 0.442], [5.663, 4.999, 3.791], [13.059, 11.319, 11.292], [4.441, 13.385, 4.901], [2.209, 6.212, 2.381], [10.291, 10.026, 2.544], [2.765, 2.554, 3.98], [8.717, 3.421, 9.397], [1.252, 0.54, 12.051], [10.248, 12.706, 8.538], [1.369, 10.672, 6.153], [13.651, 5.228, 0.22], [3.556, 7.255, 5.749], [0.008, 6.85, 6.57], [10.787, 2.633, 1.902], [8.72, 8.006, 0.021], [1.437, 3.032, 7.395], [12.828, 7.038, 10.723], [5.553, 11.381, 13.919], [12.403, 8.734, 13.627], [2.96, 11.523, 11.609], [9.077, 11.265, 12.225], [11.962, 12.43, 5.305], [6.805, 1.489, 3.069], [5.165, 10.247, 6.666], [10.908, 0.595, 12.41], [0.222, 1.729, 1.15], [9.114, 6.545, 3.676], [13.606, 3.191, 10.916], [10.46, 4.627, 12.396], [3.874, 3.232, 0.643], [4.994, 0.889, 12.417], [10.586, 5.917, 7.341], [12.386, 5.064, 3.969], [6.988, 5.426, 11.618], [1.834, 9.182, 9.41], [2.159, 5.59, 9.818], [12.298, 9.641, 8.014], [6.145, 12.219, 9.979], [3.256, 10.216, 3.008], [8.505, 3.674, 5.263], [9.015, 9.494, 6.38], [13.692, 9.115, 3.3], [0.772, 13.247, 3.993], [7.763, 4.278, 0.848], [11.494, 13.303, 2.229], [5.035, 3.626, 8.814], [8.011, 12.253, 4.792], [1.982, 8.147, 12.91], [6.431, 9.225, 3.043], [9.304, 8.301, 10.035], [5.555, 8.908, 11.025], [3.517, 13.62, 1.228], [7.474, 0.753, 7.281]]}}, "structure_relaxed_by_dft": {"cubic_cell_side_angstrom": 14.108, "positions_angstrom": {"Ge": [[11.987, 8.472, 1.649], [8.529, 8.464, 2.464], [2.013, 3.621, 11.424], [10.573, 0.737, 0.644], [14.065, 4.429, 8.579], [8.835, 7.534, 7.734], [6.868, 0.026, 10.988], [0.286, 9.06, 7.54], [6.979, 10.182, 5.301], [9.987, 13.821, 6.072], [9.021, 13.712, 12.256], [1.042, 7.373, 10.696], [7.519, 11.721, 1.42], [2.916, 2.332, 9.354], [7.203, 10.422, 11.932], [9.219, 1.725, 4.033], [0.906, 12.369, 12.536], [12.758, 5.075, 12.109], [11.657, 6.963, 5.339], [6.298, 13.221, 3.363], [6.829, 7.26, 10.089], [11.932, 11.37, 13.601], [1.891, 5.535, 14.006], [2.991, 12.765, 3.434], [5.91, 2.904, 5.076], [3.485, 13.723, 11.385], [10.099, 4.645, 0.579], [13.945, 13.708, 1.963], [11.064, 6.231, 2.222], [3.241, 9.68, 5.412], [9.048, 2.565, 7.337], [6.762, 1.897, 9.339], [11.983, 9.549, 4.735], [3.707, 4.46, 2.718], [2.635, 1.671, 1.772], [4.144, 6.602, 12.145], [12.22, 12.032, 7.629], [11.638, 0.643, 9.237], [7.08, 6.374, 13.844], [1.788, 5.847, 5.09]], "Se": [[13.713, 13.633, 8.429], [3.625, 0.047, 9.065], [6.72, 6.478, 7.83], [11.324, 1.941, 7.006], [4.973, 7.086, 0.388], [0.478, 11.755, 0.738], [8.271, 0.133, 0.407], [5.673, 5.064, 3.795], [13.168, 11.534, 11.417], [4.517, 13.556, 5.025], [2.163, 6.274, 2.422], [10.356, 10.039, 2.676], [2.77, 2.61, 3.952], [8.693, 3.389, 9.489], [1.49, 0.566, 12.247], [10.081, 12.757, 8.418], [1.167, 10.708, 6.101], [13.554, 5.244, 0.197], [3.577, 7.393, 5.695], [14.057, 6.914, 6.501], [10.9, 2.748, 1.866], [8.706, 8.118, 0.094], [1.413, 2.702, 7.538], [12.825, 6.983, 10.637], [5.902, 11.334, 13.89], [12.24, 8.898, 13.504], [3.006, 11.456, 11.869], [9.587, 11.475, 11.984], [11.906, 12.441, 5.314], [6.913, 1.527, 3.086], [5.135, 10.347, 6.776], [11.128, 0.833, 12.45], [0.289, 1.77, 1.168], [9.132, 6.545, 3.652], [13.661, 3.174, 10.904], [10.427, 4.745, 12.34], [3.952, 3.283, 0.624], [5.221, 0.73, 12.576], [10.63, 6.033, 7.368], [12.358, 5.101, 3.886], [7.001, 5.434, 11.639], [1.755, 9.172, 9.349], [2.106, 5.498, 9.618], [12.204, 9.711, 8.204], [6.362, 12.037, 10.102], [3.254, 10.408, 3.128], [8.436, 3.782, 5.356], [9.027, 9.399, 6.25], [13.774, 8.988, 3.065], [0.848, 13.525, 4.111], [7.766, 4.366, 0.821], [11.587, 13.476, 2.335], [5.039, 3.503, 9.034], [8.015, 12.299, 4.91], [1.956, 7.949, 12.806], [6.395, 9.267, 3.126], [8.916, 8.405, 9.964], [4.99, 8.531, 10.757], [3.646, 13.668, 1.33], [7.429, 0.788, 7.301]]}}, "run_times": ["melt and quench on a learned NEP in LAMMPS, and an anneal on PET-MAD-S 1.6, 6 runs (100 atoms): 774 to 871 s each on 4 vCPUs (AMD EPYC, Intel Xeon).", "r²SCAN+rVV10 relaxation in VASP, 6 runs (100 atoms): 410 to 1,213 s each on 16 vCPUs (AMD EPYC, Intel Xeon).", "r²SCAN response to a field in VASP, 4 runs (100 atoms): 909 to 3,490 s each on 16 vCPUs (AMD EPYC, Intel Xeon).", "r²SCAN+rVV10 force constants in VASP, 4 runs (100 atoms): 427 to 742 s each on 16 vCPUs (AMD EPYC, Intel Xeon).", "r²SCAN+rVV10 elastic constants in VASP, 6 runs (100 atoms): 644 to 2,364 s each on 16 vCPUs (AMD EPYC, Intel Xeon).", "HSE06 levels in VASP, 4 runs (100 atoms): 181 to 262 s each on 16 vCPUs (AMD EPYC, Intel Xeon).", "r²SCAN optical spectrum in VASP, 4 runs (100 atoms): 479 to 641 s each on 16 vCPUs (AMD EPYC, Intel Xeon)."]}